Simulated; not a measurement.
{"formula": "SrLa2MgN", "space_group": "P4/mmm", "property": "plasma frequency and Fermi velocity", "method": {"name": "r²SCAN+rVV10", "program": "The DFT code and BoltzTraP2 26.3.1", "known_error": "In our tests on 28 metals, its plasma frequencies missed the measured ones by 13% in the median and were mostly too high, most of all in the magnets Fe and FeSn, at 1.7 and 2.6 times the measured."}, "notes": ["BoltzTraP2 interpolated the bands from 147 irreducible k-points. The sums over the Fermi surface are at 300 K, without spin–orbit coupling. The plasma frequency is Drude's, unscreened. All electrons are taken to have one mean free path λ, which isn't calculated. Correlations that make electrons heavier are left out."], "structure": {"cell": {"a": 5.12, "c": 5.424}, "sites": [["Sr", "1a", 0, 0, 0], ["La", "2e", 0, 0.5, 0.5], ["Mg", "1c", 0.5, 0.5, 0], ["N", "1b", 0, 0, 0.5]], "relaxed_in": "r²SCAN+rVV10", "starting_structure": "a calculated one from the Alexandria database"}, "values": {"plasma_frequency_eV": 3.0, "rms_fermi_velocity_1e5_m_per_s": 3.03, "resistivity_times_mean_free_path_1e-16_ohm_m2": 19.1, "lowest_plasma_frequency_eV": 2.93, "highest_plasma_frequency_eV": 3.03, "resistivity_times_mean_free_path_along_best_axis_1e-16_ohm_m2": 17.5, "resistivity_times_mean_free_path_along_worst_axis_1e-16_ohm_m2": 23.3}, "ground_state": {"method": "r²SCAN+rVV10", "program": "dft", "energy_above_hull_meV_per_atom": 91, "magnetic_order": "none"}, "notes_on_the_results": {"notes": ["The plasma frequency is 3.03 eV in the ab plane and 2.93 along c, with a root mean square of 3.00. On their own k-mesh, these sums have 1.06 states per eV and atom at the Fermi level.", "The resistivity times λ is 17.5 × 10⁻¹⁶ Ω m² in the ab plane and 23.3 along c, with a harmonic mean of 19.1."]}, "run_times": {"this_property": ["r²SCAN+rVV10 single point with band energies, 2 runs (5 atoms, 320 k-points): 14 s (bands at 63 k-points) and 17 s (bands at 147 k-points) on 4 vCPUs (Intel Xeon).", "r²SCAN+rVV10 single point with band energies (5 atoms, 320 k-points, bands at 320 k-points): 11 s on 16 vCPUs (Intel Xeon).", "BoltzTraP2, band interpolation and Boltzmann transport, 2 runs (5 atoms, 5 bands): 3 s (63 irreducible k-points) and 5 s (147 irreducible k-points) on 4 vCPUs (AMD EPYC).", "Together these used 5.5 vCPU-minutes."]}}